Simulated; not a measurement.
{"series": "the step X–H + H on an anion → bare X + H₂, in a cell of charge +1 (X is the site's own atom), at the dangling bonds in a stack of Al₂O₃ on As-terminated GaAs(001)", "what_changes": "the site", "about": "These values are gathered from the members' own records, and the series may have further members that aren't given here. A pair of members is compared in the methods that have both. The methods disagree on it if two put it in opposite orders, each by more than any stated margin, and it's otherwise too close to tell if one is within that margin. Signs are counted likewise. A percentage is null where the mean size is within the margin. Agreement between methods doesn't show that they're right.", "quantities": [{"quantity": "the barrier from the start, in eV", "methods_and_checks": ["Plane-wave PAW DFT, with waves that fade out about a cutoff of 510 eV and end at 561, the one k-point (¼, ¼, ¼) and 0.01 eV of Gaussian smearing. A learned potential proposed each route, and r²SCAN and HSE06 each relaxed its ends and its elastic band, unless a member's note says otherwise. The other hybrids are single points on HSE06's path, and the other functionals on r²SCAN's. Each member has its own lowest route, so the partner atoms can differ, as well as what the series changes. A route has a start and an end. Each is this route's own local minimum, with the reactants or the products side by side, and their lowest form can lie well under it. A site alone was relaxed once from the clean stack's structure, with no search for lower forms. Against 10 measured activation energies of H₂'s reaction with dangling bonds and of the H's loss, with zero-point terms, HSE06 was 0.35 eV off on average (16% of their size). That missed our marks, but beat predicting no change between like cases. The others' mean misses were: HISS 0.36 eV (17%), r²SCAN 0.39 eV (18%). At the Si and Ge of a channel, its barriers counted from H₂ in the gas were on average 0.33 eV too low (21%), and its energies to free an H atom 0.48 eV too high (18%). Some of the measured barriers count from H₂ dissolved in the oxide, which could move that first error by 0.1 eV (6%) either way. Those are all in Si, SiGe, SiC or SiO₂, and no other material's, passivant's or step's energy was checked. For Al₂O₃ on As-terminated GaAs(001), the HSE06 barrier for holes from GaAs into amorphous Al₂O₃, as a mean over its interfaces, is 1.01 eV (36%) over the median of 3 laboratories' measurements, which span 0.7 eV. For Al₂O₃ on As-terminated GaAs(001), the HSE06 barrier for electrons from the valence edge of GaAs into amorphous Al₂O₃, as a mean over its interfaces, is 1.87 eV (54%) under the median of 2 laboratories' measurements. On Al₂O₃ on As-terminated GaAs(001): Its faces' As was allowed to bond to the film's metal but not to O, which sets a large dipole. Eight As atoms there are threefold. In HSE06 the film's bands, and probably its defects' levels with them, lie 1.0 eV lower against the channel than on a cation-terminated (001) face, and the barrier for electrons is 0.4 eV in place of 1.4. Measured barriers are nearer the latter."], "members": [{"member": "a dangling bond on As, backed by two Ga and one As, at H108, 1.6 Å into the GaAs from interface 2, the lower As-terminated (001) face of GaAs under Al₂O₃", "note": "In HSE06 and r²SCAN the step between the relaxed ends differs from its name, as As6–H107 also forms. In HSE06 and r²SCAN the program warned that an end may lie above its minimum, which would make the barrier from it too low. In HSE06 the path passes a well of at least 0.96 eV, so it is more than one step, and only one of its tops was climbed. In HSE06 the path dips at least 0.62 eV under its end on that side of the top, so the barrier from that dip is higher. In r²SCAN the path passes a well of at least 0.62 eV, so it is more than one step, and only one of its tops was climbed. In r²SCAN the path dips at least 0.60 eV under its end on that side of the top, so the barrier from that dip is higher.", "HSE06": 0.78, "HISS": 0.92, "r²SCAN": 0.65}, {"member": "a dangling bond on As, backed by two Ga, at H106, 0.7 Å into the GaAs from interface 1, the upper As-terminated (001) face of GaAs under Al₂O₃", "note": "In HSE06 and r²SCAN the step between the relaxed ends differs from its name, as As101–As104 also forms.", "HSE06": 0.21, "HISS": 0.33, "r²SCAN": 0.14}], "agreement": {"margin": 0.05, "all methods": {"on_each_member's_sign": {"agree": 2, "disagree": 0}, "on_each_pair's_order": {"agree": 1, "disagree": 0}}, "HISS against HSE06": {"on_each_member's_sign": {"agree": 2, "disagree": 0}, "on_each_pair's_order": {"agree": 1, "disagree": 0}, "mean_difference": 0.13, "mean_absolute_difference_as_percent_of_the_mean_size": 26.3, "mean_absolute_difference_in_changes_between_members_as_percent_of_their_mean_size": 3.5}, "r²SCAN against HSE06": {"on_each_member's_sign": {"agree": 2, "disagree": 0}, "on_each_pair's_order": {"agree": 1, "disagree": 0}, "mean_difference": -0.1, "mean_absolute_difference_as_percent_of_the_mean_size": 20.2, "mean_absolute_difference_in_changes_between_members_as_percent_of_their_mean_size": 10.5}}}]}